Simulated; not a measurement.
{"material": "amorphous SiO₂/largely crystalline HfO₂ with an oxide layer of 75% Ho and 25% U", "family": "dipole layers between amorphous silica and largely crystalline hafnia", "design": {"dopant": "U", "codopant": "Ho", "share": 75}, "added_cations_1e14_per_cm2": {"Ho": 5.44, "U": 1.81}, "method": "Learned potentials made this structure. NEP89 quenched the two films, and PET-MAD relaxed them, and then, with every mass set to 25 u, melted the middle of the stack at 5000 K, held it at 3200 K for 4.5 ps, cooled it to 1400 K in 9 ps and then to 100 K, and relaxed it. r²SCAN in our DFT code at 500 eV (PAW, Γ point, dipole correction) then relaxed it for up to 12 steps, towards 0.12 eV/Å. Atoms tagged 0 stayed where the potentials put them, and those tagged 2 moved as one body. The undoped stacks' and crystalline oxides' values were calculated beforehand in our DFT code, with the same PAW files. A threshold shift is the vacuum step of a blank, which is the same stack with a layer of HfO₂, less this stack's. The learned potential is poor for open 4f shells, so it melted Y in place of Ho, and only the DFT relaxation tells the two apart. There Ho is trivalent, with its 4f electrons held in the core, so their levels are left out of the gap.", "check_against_measurements": "This method missed its check: for six elements, differences between mean shifts were 0.32 V off, where 0.25 was allowed and predicting no change gives 0.44. That supports a large change's direction, and not its size. The other quantities are unchecked. No measured shift was compared for Ho. No measured shift was compared for U.", "limits": "There is no silicon channel, gate metal or fixed charge, and the layer was put at the interface by hand. The potentials have no explicit long-range electrostatics. PET-MAD's energies favour large dipoles more than r²SCAN's do, so it probably exaggerates differences between layers. The slab's free faces can set its gap. The melt's height is fixed by an assumed volume for each oxide, which the added thickness mostly repeats.", "note": "This is one small glass. Its step scatters from glass to glass by 0.6 to 1.2 V, depending on the layer, so only the mean of many is a prediction. A state's shares are as our DFT code divides it among the atoms, and another division would give other shares.", "caution": "Some of these results are doubtful; see the notes after them.", "zero_of_the_shifts": "The blank only adds HfO₂ to HfO₂, which should shift nothing, yet its vacuum step lies 0.26 ± 0.05 V from that of the stack with no layer, for an unknown cause. So the zero of these shifts is unsure by about that much, and those from the blank were mostly more negative than the measured ones. This layer's mean shift is negative from the blank and positive from the stack with no layer, so the calculation doesn't show which way it moves a threshold.", "threshold_shift_of_all_cells_V": {"mean": -0.225, "standard_error": 0.073, "cells": 126, "mean_from_the_stack_with_no_layer": 0.042}, "r2SCAN": {"vacuum_step_hafnia_less_silica_eV": -0.684, "slab_gap_eV": 1.092, "highest_filled_state_shares": {"O": 0.94, "Si": 0.0, "Hf": 0.06, "Ho": 0.0, "U": 0.0}, "lowest_empty_state_shares": {"O": 0.11, "Si": 0.0, "Hf": 0.0, "Ho": 0.0, "U": 0.89}, "threshold_shift_V": -0.407, "largest_force_left_eV_per_angstrom": 0.088, "dopants": {"Ho": {"effective_coordination_number": 5.58, "oxygen_bond_angstrom": 2.257, "share_of_its_oxygens_on_Si": 0.25, "share_of_its_oxygens_on_Hf": 0.61}, "U": {"effective_coordination_number": 4.39, "oxygen_bond_angstrom": 2.018, "share_of_its_oxygens_on_Si": 0.0, "share_of_its_oxygens_on_Hf": 0.6}}, "Si_O_Si_bridges": 45, "oxygens_on_one_Si": 6, "O_O_bonds": 0}, "structure_from_the_learned_potentials": {"cell_angstrom": [10.5, 10.5, 29.0], "elements": "O O O Si O O Si Si O O O O O O Si O O Si Si O O O Si O O Si Si Si Si O O O Si Si O O O O O O O O O Si O Si O O O O O O Si Si Si O Si O Si O Si O O Si O Si Si O O O O O O O Hf Hf O O O Hf O O O Hf O Hf Hf O O O O Hf O Hf O O Hf O Hf O Hf O O Hf O Hf O O O O O O Hf O O O O Hf Hf Hf O O O O O Hf O Hf O O O Hf Hf Hf O O Hf O Hf O O O O O Ho O U O Ho Ho O O O O O U O O O O O Ho Ho O O Ho O", "tags": "01010100010011000111100111110000001010000111001100110011100000001111001121211112211112222111111121111222212212222111221122211112121121122122112111111111111111111111111", "positions_angstrom": [[1.491, 1.993, 8.636], [3.002, 3.66, 10.435], [9.067, 2.102, 5.13], [7.0, 2.654, 10.963], [9.126, 8.83, 7.288], [7.749, 1.088, 18.188], [10.117, 4.784, 8.012], [3.852, 3.66, 6.299], [1.049, 8.034, 7.354], [4.897, 8.016, 10.357], [8.272, 7.332, 5.287], [5.706, 0.946, 7.857], [7.375, 10.169, 9.639], [0.243, 10.197, 8.886], [5.2, 6.271, 6.914], [8.322, 10.027, 5.092], [3.523, 3.583, 7.859], [0.519, 1.122, 9.615], [4.205, 4.114, 11.48], [0.236, 3.978, 11.902], [7.082, 2.293, 9.396], [2.605, 4.09, 5.387], [10.39, 8.672, 8.29], [1.286, 0.997, 11.053], [9.006, 7.228, 12.119], [7.678, 10.278, 11.248], [4.769, 6.948, 11.624], [9.72, 3.612, 10.726], [1.323, 4.971, 5.761], [8.034, 4.657, 5.484], [4.728, 7.453, 5.908], [4.507, 6.543, 8.361], [7.152, 0.854, 8.608], [3.943, 8.838, 6.204], [3.594, 4.343, 12.97], [4.949, 4.838, 6.209], [9.996, 4.732, 9.588], [9.481, 3.463, 7.308], [6.614, 1.457, 5.411], [8.233, 0.871, 7.389], [0.058, 4.29, 5.022], [7.264, 1.471, 14.48], [3.174, 1.544, 12.746], [3.88, 7.863, 9.044], [1.112, 4.947, 7.389], [1.286, 8.006, 5.742], [9.794, 2.117, 10.027], [3.618, 1.331, 9.935], [4.82, 10.1, 5.777], [6.773, 6.34, 7.175], [7.527, 1.325, 11.74], [9.986, 7.85, 9.627], [9.26, 3.594, 5.691], [5.319, 1.043, 6.267], [2.946, 2.655, 9.124], [2.429, 7.803, 9.804], [2.895, 0.8, 11.34], [9.29, 6.03, 7.372], [9.034, 8.709, 5.663], [0.013, 8.662, 5.014], [8.076, 6.075, 6.291], [2.578, 8.879, 5.353], [1.52, 6.485, 5.264], [8.101, 0.973, 5.766], [6.706, 9.379, 12.077], [2.377, 8.264, 11.369], [9.828, 8.249, 11.192], [0.838, 8.128, 11.894], [3.565, 8.89, 7.783], [4.25, 2.17, 5.871], [3.044, 9.712, 11.535], [9.236, 9.752, 11.393], [6.845, 5.257, 23.28], [4.722, 3.127, 15.168], [4.133, 5.494, 23.38], [2.716, 5.924, 19.123], [9.458, 3.415, 19.363], [6.288, 6.156, 16.469], [5.649, 0.781, 16.688], [4.25, 1.591, 23.419], [8.157, 0.142, 23.422], [10.239, 4.301, 14.44], [6.439, 3.387, 17.288], [0.856, 8.735, 18.938], [4.177, 7.252, 15.509], [6.914, 7.184, 22.593], [1.351, 3.45, 21.81], [5.211, 7.207, 23.813], [10.431, 3.374, 23.399], [2.146, 7.333, 17.832], [5.967, 7.731, 18.907], [4.494, 8.979, 19.697], [1.793, 10.16, 19.837], [5.771, 8.089, 16.78], [9.86, 7.334, 18.103], [8.019, 5.807, 18.834], [9.507, 8.964, 23.215], [3.547, 9.75, 21.37], [7.625, 0.323, 16.169], [0.877, 9.395, 16.976], [2.604, 8.263, 16.152], [7.974, 7.942, 23.986], [8.26, 6.067, 21.449], [9.123, 4.994, 22.973], [5.64, 1.841, 21.986], [2.026, 3.017, 18.188], [2.664, 2.001, 22.338], [4.843, 5.281, 21.565], [5.748, 0.151, 19.813], [2.279, 4.906, 22.817], [2.928, 10.383, 23.579], [8.432, 8.898, 21.504], [6.335, 3.762, 21.831], [2.312, 3.812, 20.025], [0.289, 1.69, 21.182], [6.242, 3.503, 19.832], [10.206, 6.654, 23.459], [4.122, 8.821, 23.049], [6.256, 5.035, 18.232], [9.397, 1.412, 19.32], [4.58, 3.541, 23.894], [5.441, 10.402, 23.539], [7.968, 3.181, 22.878], [9.28, 9.895, 15.33], [3.799, 2.126, 17.828], [5.852, 1.872, 18.519], [1.072, 4.822, 18.062], [9.334, 1.686, 22.756], [9.08, 1.933, 16.158], [0.155, 0.236, 23.367], [4.117, 9.018, 17.641], [9.901, 5.312, 19.279], [6.777, 0.001, 21.914], [9.696, 8.156, 16.253], [2.989, 10.277, 15.422], [2.826, 7.234, 23.275], [1.636, 0.104, 21.846], [0.649, 1.663, 18.064], [1.243, 6.712, 22.068], [5.748, 8.655, 21.646], [8.247, 1.226, 21.036], [0.002, 4.96, 21.36], [0.785, 8.68, 22.182], [9.679, 9.816, 19.222], [8.104, 8.128, 19.316], [3.268, 7.253, 12.26], [8.67, 2.922, 14.297], [8.85, 7.04, 14.864], [1.59, 3.021, 13.297], [5.229, 5.304, 14.661], [2.093, 2.383, 15.538], [4.766, 5.511, 10.896], [4.221, 5.151, 18.215], [0.823, 6.855, 20.066], [6.388, 9.223, 15.213], [4.02, 1.445, 15.495], [5.537, 3.136, 11.451], [10.313, 1.739, 13.864], [5.734, 6.779, 12.926], [0.978, 7.518, 15.13], [7.782, 8.84, 17.226], [10.417, 6.304, 13.607], [7.336, 8.112, 13.588], [8.183, 3.74, 11.321], [7.281, 4.293, 14.274], [0.436, 0.852, 15.903], [3.379, 7.342, 20.31]]}, "structure_after_r2SCAN": {"cell_angstrom": [10.5, 10.5, 29.0], "elements": "O O O Si O O Si Si O O O O O O Si O O Si Si O O O Si O O Si Si Si Si O O O Si Si O O O O O O O O O Si O Si O O O O O O Si Si Si O Si O Si O Si O O Si O Si Si O O O O O O O Hf Hf O O O Hf O O O Hf O Hf Hf O O O O Hf O Hf O O Hf O Hf O Hf O O Hf O Hf O O O O O O Hf O O O O Hf Hf Hf O O O O O Hf O Hf O O O Hf Hf Hf O O Hf O Hf O O O O O Ho O U O Ho Ho O O O O O U O O O O O Ho Ho O O Ho O", "tags": "01010100010011000111100111110000001010000111001100110011100000001111001121211112211112222111111121111222212212222111221122211112121121122122112111111111111111111111111", "positions_angstrom": [[1.491, 1.993, 8.636], [2.873, 3.609, 10.392], [9.067, 2.102, 5.13], [6.969, 2.664, 10.949], [9.126, 8.83, 7.288], [7.576, 0.206, 17.932], [10.117, 4.784, 8.012], [3.852, 3.66, 6.299], [1.049, 8.034, 7.354], [4.936, 7.966, 10.326], [8.272, 7.332, 5.287], [5.706, 0.946, 7.857], [7.35, 10.177, 9.655], [0.261, 10.187, 8.889], [5.2, 6.271, 6.914], [8.322, 10.027, 5.092], [3.523, 3.583, 7.859], [0.53, 1.108, 9.605], [4.082, 4.057, 11.399], [0.197, 3.838, 11.906], [7.08, 2.286, 9.389], [2.605, 4.09, 5.387], [10.39, 8.672, 8.29], [1.322, 1.013, 11.048], [9.146, 7.066, 12.011], [7.626, 10.237, 11.272], [4.754, 6.868, 11.562], [9.693, 3.557, 10.685], [1.323, 4.971, 5.761], [8.034, 4.657, 5.484], [4.728, 7.453, 5.908], [4.507, 6.543, 8.361], [7.152, 0.854, 8.608], [3.943, 8.838, 6.204], [3.507, 4.156, 12.896], [4.949, 4.838, 6.209], [10.042, 4.696, 9.59], [9.481, 3.463, 7.308], [6.614, 1.457, 5.411], [8.233, 0.871, 7.389], [0.058, 4.29, 5.022], [7.075, 0.796, 14.377], [3.164, 1.328, 12.768], [3.887, 7.851, 9.038], [1.112, 4.947, 7.389], [1.286, 8.006, 5.742], [9.781, 2.06, 10.014], [3.652, 1.342, 9.893], [4.82, 10.1, 5.777], [6.773, 6.34, 7.175], [7.5, 1.323, 11.748], [10.009, 7.84, 9.614], [9.26, 3.594, 5.691], [5.319, 1.043, 6.267], [2.936, 2.64, 9.088], [2.444, 7.702, 9.787], [2.944, 0.749, 11.272], [9.29, 6.03, 7.372], [9.034, 8.709, 5.663], [0.013, 8.662, 5.014], [8.076, 6.075, 6.291], [2.578, 8.879, 5.353], [1.52, 6.485, 5.264], [8.101, 0.973, 5.766], [6.656, 9.332, 12.098], [2.414, 8.25, 11.324], [9.892, 8.226, 11.19], [0.894, 8.319, 11.835], [3.565, 8.89, 7.783], [4.25, 2.17, 5.871], [3.145, 9.676, 11.318], [9.168, 9.669, 11.421], [6.713, 4.374, 22.915], [4.495, 2.574, 14.997], [4.001, 4.611, 23.014], [2.548, 5.044, 18.734], [9.328, 2.536, 18.967], [6.137, 5.376, 16.181], [5.452, 0.035, 16.374], [4.118, 0.708, 23.054], [8.025, -0.74, 23.056], [9.946, 3.613, 14.409], [6.42, 2.504, 16.927], [0.705, 7.832, 18.609], [4.039, 6.547, 15.196], [6.782, 6.302, 22.228], [1.219, 2.567, 21.445], [5.079, 6.324, 23.447], [10.299, 2.492, 23.034], [1.999, 6.494, 17.432], [5.793, 6.978, 18.554], [4.263, 8.155, 19.344], [1.733, 9.222, 19.451], [5.591, 7.299, 16.489], [9.673, 6.456, 17.772], [7.824, 4.962, 18.512], [9.375, 8.082, 22.85], [3.429, 8.922, 21.035], [7.456, -0.512, 15.978], [0.666, 8.56, 16.639], [2.445, 7.535, 15.826], [7.842, 7.06, 23.621], [8.128, 5.184, 21.083], [8.991, 4.111, 22.608], [5.508, 0.958, 21.621], [1.78, 2.204, 17.728], [2.532, 1.118, 21.972], [4.711, 4.398, 21.2], [5.543, -0.681, 19.458], [2.147, 4.024, 22.451], [2.796, 9.5, 23.214], [8.3, 8.015, 21.139], [6.203, 2.88, 21.466], [2.102, 2.984, 19.619], [0.153, 0.798, 20.798], [6.069, 2.642, 19.465], [10.074, 5.771, 23.094], [3.99, 7.938, 22.684], [6.114, 4.145, 17.84], [9.292, 0.528, 18.998], [4.448, 2.659, 23.529], [5.309, 9.519, 23.174], [7.836, 2.298, 22.513], [9.049, 9.075, 14.943], [3.648, 1.352, 17.489], [5.697, 1.014, 18.25], [0.867, 4.013, 17.672], [9.202, 0.803, 22.391], [8.984, 1.056, 15.976], [0.023, -0.646, 23.001], [3.911, 8.253, 17.283], [9.714, 4.453, 18.956], [6.645, -0.882, 21.548], [9.501, 7.344, 15.968], [2.735, 9.727, 15.19], [2.694, 6.352, 22.91], [1.504, -0.778, 21.481], [0.521, 0.741, 17.713], [1.111, 5.829, 21.702], [5.616, 7.772, 21.281], [8.105, 0.358, 20.676], [-0.149, 4.066, 21.0], [0.653, 7.798, 21.817], [9.546, 8.927, 18.917], [7.934, 7.242, 19.004], [3.314, 7.293, 12.266], [8.438, 2.222, 14.332], [8.568, 6.295, 14.586], [1.308, 2.519, 13.285], [5.186, 4.766, 14.296], [1.882, 1.809, 15.488], [4.548, 5.469, 10.79], [4.084, 4.308, 17.852], [0.667, 5.963, 19.698], [6.216, 8.524, 15.001], [3.857, 0.869, 15.279], [5.482, 3.148, 11.368], [10.235, 1.133, 13.679], [5.799, 6.51, 12.747], [0.788, 6.727, 14.794], [7.664, 8.039, 16.946], [10.139, 5.593, 13.373], [7.422, 7.83, 13.366], [8.158, 3.758, 11.224], [7.107, 3.587, 13.927], [0.337, 0.004, 15.555], [3.188, 6.484, 19.927]]}, "notes_on_the_results": {"known_limit": "Where our DFT code holds a lanthanide's 4f shell in the core, it uses pslibrary's PAW files with an added f projector. That projector was set by agreement with VASP, so a repeat in VASP isn't wholly independent. "}, "run_times": ["melt and quench of 2 cells with the learned potential PET-MAD, 64 runs (167 atoms): 2,405 to 5,706 s each on 4 vCPUs (AMD EPYC, Intel Xeon).", "r²SCAN relaxation in our DFT code, 128 runs (167 atoms): 357 to 2,439 s each on 16 vCPUs (AMD EPYC, Intel Xeon).", "HSE06 single point in our DFT code, 4 runs (167 atoms): 671 to 1,507 s each on 16 vCPUs (AMD EPYC, Intel Xeon)."]}